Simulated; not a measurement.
{"formula": "YTaFe2", "space_group": "P4/mmm", "property": "orbital make-up of the electronic states", "method": {"name": "r²SCAN, with Löwdin's projections of the states", "program": "our DFT code", "known_error": "In our tests on 61 crystals, our DFT code and VASP agreed within 0.05 eV on a centre and 1 point on a share nine times in ten, but another choice of orbitals often changes a share by 10 to 60% of itself, and typically moves a centre by 0.1 eV, or by 0.3 for an early metal's d and 0.7 for a metal's p."}, "notes": ["Our DFT code projects the states on free atoms' orbitals, made orthogonal by Löwdin's method, and our own script averages over energy, so counts and shares are approximate.", "A shell's centre is the mean energy of the middle 80% of its filled states, over all its element's atoms, and its marks are the means around their 10% and 90% points. Its count includes its share of the bonds, so a formally empty shell has one too.", "Energies are from the Fermi level, and states are counted down to −12 eV, or −17 for Y 4d and Ta 5d. A shell may have gaps between its marks, so its centre is a mean and needn't be a level. Weight in a distant band can pull a mark far out, and the centre too.", "Densities of states are of both spins, and are converged to about 5%, except beside narrow peaks and in dips. Those at the Fermi level are averaged over about 0.1 eV, so beside a steep edge they take in its tail.", "The rest of the states lies in shells that aren't named, such as most elements' outer s, or in no orbital, as between the atoms. Most metals' empty p shells aren't projected on, so their neighbours' counts and shares take in part of that weight.", "The d shell of Y is wide enough to take in part of the neighbours' states, so its weight in the filled states and at the Fermi level can be too high.", "These states are calculated without spin–orbit coupling, which would split Ta 5d.", "The remaining notes are on the crystal's structure and ground state.", "r²SCAN puts the magnetic metals Cr, Fe and Co too low in energy beside many of their compounds, so one that has been made can seem unstable, most of all where that element is among its competing phases.", "r²SCAN can give a metal moments that are too large, or that the real one lacks, and can choose the wrong order."], "values": {"filled_shells": {"Y 4d": {"electrons_per_atom": 2.3, "centre_eV": -1.76, "lower_mark_eV": -3.9, "upper_mark_eV": -0.4}, "Ta 5d": {"electrons_per_atom": 4.1, "centre_eV": -2.68, "lower_mark_eV": -4.5, "upper_mark_eV": -0.8}, "Fe 3d": {"electrons_per_atom": 6.7, "centre_eV": -2.57, "lower_mark_eV": -4.1, "upper_mark_eV": -0.7}}, "states_at_the_fermi_level_per_eV_per_atom": 0.88, "mean_states_per_eV_per_atom_in_ranges_from_the_fermi_level": {"−1.5 to 0 eV": 0.94, "−0.3 to 0 eV": 0.72, "0 to 0.3 eV": 0.98, "0 to 1.5 eV": 0.97}, "shares_at_the_fermi_level_percent": {"Fe 3d": 53, "Y 4d": 18, "Ta 5d": 13, "the rest": 16}, "states_at_the_fermi_level_per_eV_per_atom_of_its_element": {"Y 4d": 0.64, "Ta 5d": 0.45, "Fe 3d": 0.93}}, "structure": {"cell": {"a": 3.265, "c": 6.652}, "sites": [["Y", "1a", 0, 0, 0], ["Ta", "1b", 0, 0, 0.5], ["Fe", "2h", 0.5, 0.5, 0.3104]], "relaxed_in": "r²SCAN", "starting_structure": "a calculated one from the Alexandria database"}, "ground_state": {"method": "r²SCAN", "program": "our DFT code", "energy_above_hull_meV_per_atom": 213, "magnetic_order": "ferromagnetic"}, "notes_on_the_results": {"notes": ["Within 1.5 eV of the Fermi level the density of states, per eV and atom and averaged over about 0.1 eV, is highest (1.50) at +0.70 eV. It stays above half of that from −0.08 to +1.13 eV. Within 1.5 eV of the Fermi level it is lowest (0.61) at +1.30 eV."]}, "run_times": {"this_property": ["Our DFT code, r²SCAN single point with density of states (4 atoms, 726 k-points, 4,000-point k-mesh for the density of states, spin-polarised): 68 s on 4 vCPUs (Intel Xeon)."]}}